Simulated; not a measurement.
{"formula": "Cr2(SO4)3", "space_group": "R-3", "property": "relaxed structure and ground state", "method": {"name": "r²SCAN", "program": "VASP 6.6.1", "in_general": "The crystal is relaxed with density functional theory in VASP, a plane-wave PAW code, using r²SCAN, a meta-GGA functional, with spin. DFT starts from a learned potential's guess (PET-MAD or PET-OMat) where that lies near the starting structure, and from the starting structure too where the guess goes far. A few collinear magnetic orders are tried wherever a moment survives, and the relaxation keeps the starting symmetry unless such an order lowers it. All this is at 0 K, for perfectly ordered crystals, without zero-point energy, spin–orbit coupling, a Hubbard U or long-range dispersion forces. VASP gives the energies, forces and stresses, and our own optimiser moves the atoms and the cell, with the stress corrected for the finite cutoff."}, "structure": {"cell": {"a": 8.126, "c": 22.069}, "sites": [["Cr", "6c", 0, 0, 0.144], ["Cr", "6c", 0, 0, 0.3483], ["S", "18f", 0.0023, 0.2907, 0.7493], ["O", "18f", 0.009, 0.8023, 0.1926], ["O", "18f", 0.0372, 0.2069, 0.0889], ["O", "18f", 0.0866, 0.2268, 0.7019], ["O", "18f", 0.0867, 0.2292, 0.3999]], "relaxed_in": "r²SCAN", "starting_structure": "a measured one from the Crystallography Open Database", "before_relaxation": {"space_group": "R-3", "cell": {"a": 8.124, "c": 21.944}, "sites": [["Cr", "6c", 0, 0, 0.1439], ["Cr", "6c", 0, 0, 0.3492], ["S", "18f", 0.0023, 0.2908, 0.7493], ["O", "18f", 0.0073, 0.8036, 0.1927], ["O", "18f", 0.0349, 0.2049, 0.0891], ["O", "18f", 0.0824, 0.2252, 0.7009], ["O", "18f", 0.0849, 0.2271, 0.4008]]}}, "values": {"volume_Å3_per_atom": 12.37, "density_g_per_cm3": 3.1, "formation_energy_eV_per_atom": -1.728, "cohesive_energy_eV_per_atom": 4.63, "band_gap_eV": 2.94, "least_direct_gap_eV": 2.98, "magnetic_order": "antiferromagnetic", "net_spin_moment_μB_per_formula_unit": 0.0, "largest_atomic_spin_moment_μB": 2.41}, "measured": ["Measured at an unlisted temperature: a = 8.124 Å and c = 21.944 Å (Zeitschrift für Kristallographie 204, 57, 1993; COD 9011500). The relaxed volume is 0.6% larger. In the measured cell, the relaxed fractional coordinates put every atom within 0.04 Å of its measured place."], "notes_on_the_results": {"notes": ["Relaxed Cr₂(SO₄)₃: space group R-3, 34 atoms in the primitive cell, 12.37 Å³ per atom, 3.10 g/cm³", "Neighbours: Cr1 and Cr2 have 6 O at 1.95 to 1.99 Å [CrO₆ octahedron, angles 84 to 98°]. S has 4 O (3 at 1.47 and 1 at 1.48 Å). O1, O2, O3 and O4 have 1 S at 1.47 to 1.48 Å and 1 Cr at 1.95 to 1.99 Å (S–O–Cr 136 to 152°).", "Formation energy: −1.728 eV per atom, from antiferromagnetic bcc Cr (space group Im-3m), orthorhombic S₈ (space group Fddd) and O₂ molecules.", "Cohesive energy: 4.63 eV per atom, from free atoms. The elements' own are Cr 3.47, S 2.93, O 2.81.", "Magnetism: antiferromagnetic, with no net moment. Spins are opposed in all of the Cr1–Cr2 pairs at 4.51 Å and in all of the Cr2–Cr2 pairs at 4.74 Å. The spins form alternating (012) layers, 2.4 to 3.5 Å apart. The moments within atomic spheres, whose radii are about 0.4 of each atom's shortest bond and so grow with it, are Cr1 ±2.41, Cr2 ±2.41 μB.", "This is the lowest state found from 14 collinear starts. On the structure relaxed from parallel spins, rougher runs with fewer k-points give the states these energies in meV per Cr, by the share of pairs that are opposed: this order (all of Cr1–Cr2 at 4.51 Å, all of Cr2–Cr2 at 4.74 Å and all of Cr1–Cr1 at 4.80 Å), −3.4; all of Cr1–Cr2 at 4.51 Å, 2/3 of Cr2–Cr2 at 4.74 Å and 2/3 of Cr1–Cr1 at 4.80 Å, −3.0; all of Cr1–Cr2 at 4.51 Å, 2/3 of Cr2–Cr2 at 4.74 Å and 1/3 of Cr1–Cr1 at 4.80 Å, −2.9; parallel, 0. With the full k-points, and relaxed only where that promised a gain, this state lies 3.3 meV per Cr below parallel spins. Relaxing this order promised next to no gain, so its structure is the one to which the parallel start relaxed. The list leaves out further states, from −2.6 up.", "Band gap (r²SCAN): 2.94 eV, indirect, from the zone-boundary point k = (0.5, 0, 0.5) to the zone-boundary point k = (0, 0.5, 1). The least direct gap is 2.98 eV, at a point near k = (0.01, 0.3, 0.44). Here k is in the reciprocal axes of the conventional cell."]}, "run_times": {"this_calculation": ["The learned potential PET-OMat, first guess at the structure, which DFT may not use (34 atoms): 10 s on 4 vCPUs (AMD EPYC).", "VASP, r²SCAN single point, 8 runs (34 atoms, 16 k-points, light settings): from 6.8 min to 12 min (both of those: spin-polarised) on 4 vCPUs (AMD EPYC), summing to 66 min.", "VASP, r²SCAN single point, 11 runs (spin-polarised): from 12 min (34 atoms, 4×4×4 k-mesh) to 42 min (68 atoms, 16 k-points, light settings) on 16 vCPUs (AMD EPYC), summing to 3.8 h.", "The learned potential PET-OMat, finite-difference Hessian to precondition DFT's relaxation (34 atoms): 11 s on 4 vCPUs (AMD EPYC).", "VASP, r²SCAN relaxation (34 atoms, 16 k-points, spin-polarised, 6 steps): 25 min on 16 vCPUs (AMD EPYC).", "VASP, r²SCAN single point with band energies (34 atoms, 4×4×4 k-mesh, bands at 103 k-points, spin-polarised): 48 min on 16 vCPUs (AMD EPYC).", "Together these used 85 vCPU-hours."]}}